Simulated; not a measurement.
{"formula": "Ba2DyTaO6", "space_group": "Fm-3m", "property": "band gap", "method": {"name": "HSE06, without phonons or spin–orbit coupling, but for the values that name the coupling", "program": "our DFT code"}, "notes": ["Real 4f levels can lie within the gap, and absorb light below it.", "The remaining notes are on the crystal's structure and ground state.", "Dy is calculated as trivalent, with its 4f electrons held in the core, so their moment and levels are left out. Its PAW file is pslibrary's, regenerated with an added f projector that was set by agreement with VASP.", "The ground state's values with spin–orbit coupling are our DFT code's without it, plus the changes that VASP finds in r²SCAN, since our DFT code can't add it with our PAW files that hold 4f electrons in the core."], "caution": "The crystal's structure or ground state is in some doubt; see the notes after the results.", "values": {"band_gap_eV": 4.97, "gap_type": "direct", "valence_top_at": "Γ", "conduction_bottom_at": "Γ", "least_direct_gap_eV": 4.97, "band_gap_with_spin_orbit_eV": 4.86, "least_direct_gap_with_spin_orbit_eV": 4.86}, "structure": {"cell": {"a": 8.46}, "sites": [["Ba", "8c", 0.25, 0.25, 0.25], ["Dy", "4a", 0, 0, 0], ["Ta", "4b", 0.5, 0.5, 0.5], ["O", "24e", 0.2643, 0, 0]], "relaxed_in": "r²SCAN", "starting_structure": "a calculated one from the Materials Project"}, "ground_state": {"method": "r²SCAN", "program": "our DFT code", "energy_above_hull_meV_per_atom": 0, "band_gap_eV": 4.0, "band_gap_with_spin_orbit_eV": 3.89, "magnetic_order_without_4f_moments": "none"}, "notes_on_the_results": {"notes": ["The gap with spin–orbit coupling is HSE06's, less the 0.11 eV that the coupling takes from the gap in VASP's r²SCAN on this structure. That is only an estimate, and may be too wide, since VASP's band edges weren't searched for. The least direct gap with it is estimated in the same way. The coupling can't be added in our DFT code, since our PAW files with 4f electrons in the core are only scalar-relativistic.", "The remaining notes are on the crystal's structure and ground state.", "The ground state's band edges weren't searched for again with spin–orbit coupling, so its gap with that may be too wide."], "on_the_method": {"known_error": "In our tests on 35 oxides of early transition metals to which it gave over 4 eV, HSE06's gap was always wider than the measured one, mostly an edge of absorption, by 1.0 eV on average."}}, "run_times": {"this_property": ["Our DFT code, HSE06 single point (10 atoms, 4×4×4 k-mesh): 15 s on 16 vCPUs (Intel Xeon)."]}}